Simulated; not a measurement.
{"material": "amorphous SiO₂/largely crystalline HfO₂ with an oxide layer of 50% Dy and 50% Sr", "family": "dipole layers between amorphous silica and largely crystalline hafnia", "design": {"dopant": "Dy", "codopant": "Sr", "share": 50}, "added_cations_1e14_per_cm2": {"Dy": 3.63, "Sr": 3.63}, "method": "Learned potentials made this structure. NEP89 quenched the two films, and PET-MAD relaxed them, and then, with every mass set to 25 u, melted the middle of the stack at 5000 K, held it at 3200 K for 4.5 ps, cooled it to 1400 K in 9 ps and then to 100 K, and relaxed it. r²SCAN in our DFT code at 500 eV (PAW, Γ point, dipole correction) then relaxed it for up to 12 steps, towards 0.12 eV/Å. Atoms tagged 0 stayed where the potentials put them, and those tagged 2 moved as one body. The undoped stacks' and crystalline oxides' values were calculated beforehand in our DFT code, with the same PAW files. A threshold shift is the vacuum step of a blank, which is the same stack with a layer of HfO₂, less this stack's. The learned potential is poor for open 4f shells, so it melted Y in place of Dy, and only the DFT relaxation tells the two apart. There Dy is trivalent, with its 4f electrons held in the core, so their levels are left out of the gap.", "check_against_measurements": "This method missed its check: for six elements, differences between mean shifts were 0.32 V off, where 0.25 was allowed and predicting no change gives 0.44. That supports a large change's direction, and not its size. The other quantities are unchecked. Measured with Dy alone, in other stacks: about −0.25 V from a 1 nm cap, of which an unknown share reached the interface (Van Elshocht et al., Journal of Vacuum Science and Technology B 27, 209, 2009). Measured with Sr alone, in other stacks: the most negative of five caps of unknown dose (Kirsch et al., Applied Physics Letters, 2008), whose shifts were 0.25 to 0.6 V in size (Sivasubramani et al., VLSI Symposium 2007).", "limits": "There is no silicon channel, gate metal or fixed charge, and the layer was put at the interface by hand. The potentials have no explicit long-range electrostatics. PET-MAD's energies favour large dipoles more than r²SCAN's do, so it probably exaggerates differences between layers. The slab's free faces can set its gap. The melt's height is fixed by an assumed volume for each oxide, which the added thickness mostly repeats.", "note": "This is one small glass. Its step scatters from glass to glass by 0.6 to 1.2 V, depending on the layer, so only the mean of many is a prediction. A state's shares are as our DFT code divides it among the atoms, and another division would give other shares.", "caution": "Some of these results are doubtful; see the notes after them.", "zero_of_the_shifts": "The blank only adds HfO₂ to HfO₂, which should shift nothing, yet its vacuum step lies 0.26 ± 0.05 V from that of the stack with no layer, for an unknown cause. So the zero of these shifts is unsure by about that much, and those from the blank were mostly more negative than the measured ones.", "threshold_shift_of_all_cells_V": {"mean": -0.905, "standard_error": 0.085, "cells": 127, "mean_from_the_stack_with_no_layer": -0.65}, "r2SCAN": {"vacuum_step_hafnia_less_silica_eV": -1.407, "slab_gap_eV": 3.73, "highest_filled_state_shares": {"Si": 0.01, "O": 0.95, "Hf": 0.02, "Sr": 0.01, "Dy": 0.01}, "lowest_empty_state_shares": {"Si": 0.0, "O": 0.39, "Hf": 0.6, "Sr": 0.0, "Dy": 0.0}, "threshold_shift_V": -0.446, "largest_force_left_eV_per_angstrom": 0.093, "dopants": {"Dy": {"effective_coordination_number": 4.67, "oxygen_bond_angstrom": 2.259, "share_of_its_oxygens_on_Si": 0.53, "share_of_its_oxygens_on_Hf": 0.47}, "Sr": {"effective_coordination_number": 5.18, "oxygen_bond_angstrom": 2.53, "share_of_its_oxygens_on_Si": 0.45, "share_of_its_oxygens_on_Hf": 0.55}}, "Si_O_Si_bridges": 41, "oxygens_on_one_Si": 14, "O_O_bonds": 0}, "structure_from_the_learned_potentials": {"cell_angstrom": [10.5, 10.5, 29.0], "elements": "Si Si Si O O O O O Si O O O O O O O O O Si O Si O O O Si O O O O O Si O Si O O Si Si O Si Si Si O O O Si O O O Si O O Si O Si Si O O O O O O O O Si O O O Si Si O Si Si Hf O O Hf Hf O Hf O O O O O O Hf O Hf O Hf Hf O O Hf Hf O O O O Hf O O Hf O O O O Hf Hf Hf O Hf O O O O O Hf O O O O O Hf O Hf Hf O Hf O O O Hf O Hf O O O O O Hf O O O O Sr O O Sr O O O O Sr Dy Dy Sr Dy O O Dy O", "tags": "101000110010010110110100101010110101100011110110011011010001100101011000122122212221121222221212122211121121112211112121112121221111222221211121111111111111111111", "positions_angstrom": [[5.11, 6.582, 10.913], [5.356, 6.507, 5.76], [5.48, 1.759, 9.146], [4.18, 5.397, 5.599], [1.628, 4.806, 5.528], [1.114, 8.47, 7.694], [5.215, 3.067, 10.134], [3.626, 1.032, 11.837], [8.049, 5.33, 5.972], [6.78, 2.412, 8.425], [0.354, 2.284, 15.352], [6.089, 2.103, 5.908], [2.906, 4.525, 7.824], [10.13, 4.629, 11.671], [0.042, 10.028, 5.896], [7.773, 3.398, 11.13], [3.988, 5.568, 10.322], [6.75, 5.894, 5.167], [2.902, 5.579, 9.1], [7.048, 9.547, 12.277], [1.043, 8.726, 6.102], [5.354, 7.852, 9.806], [2.514, 9.02, 5.543], [9.442, 9.755, 8.228], [0.308, 1.725, 9.389], [4.476, 9.098, 7.446], [4.945, 7.396, 12.285], [7.927, 3.803, 6.48], [2.243, 4.007, 14.481], [8.487, 1.21, 6.677], [9.143, 3.995, 10.532], [2.88, 1.503, 15.305], [0.017, 8.71, 8.852], [7.912, 9.733, 14.773], [3.513, 2.834, 5.886], [1.863, 2.812, 15.486], [0.113, 10.183, 11.308], [0.571, 7.324, 5.442], [4.574, 1.642, 6.26], [4.758, 7.742, 8.28], [6.18, 3.914, 11.15], [9.874, 0.783, 10.349], [5.706, 0.428, 9.968], [8.132, 1.387, 13.49], [0.358, 5.767, 5.881], [10.077, 3.139, 9.55], [0.806, 9.205, 10.178], [5.62, 6.753, 7.343], [9.351, 6.058, 8.406], [1.563, 5.298, 10.009], [8.687, 5.184, 9.552], [4.083, 9.208, 5.866], [1.838, 1.627, 9.889], [1.848, 5.598, 14.349], [9.804, 0.37, 7.1], [9.677, 7.4, 9.265], [4.896, 7.964, 5.141], [0.142, 5.61, 7.502], [4.504, 1.344, 7.864], [9.829, 9.324, 12.371], [1.923, 3.254, 11.813], [0.369, 1.413, 7.804], [4.37, 0.25, 5.442], [2.25, 1.692, 11.481], [9.456, 5.36, 5.145], [1.787, 5.77, 12.674], [3.315, 7.041, 8.447], [1.293, 4.732, 11.555], [7.223, 0.053, 13.521], [8.207, 6.273, 7.292], [3.06, 4.377, 6.2], [7.349, 2.369, 6.889], [6.172, 3.725, 17.077], [9.918, 5.136, 23.803], [6.421, 7.943, 23.858], [8.272, 10.437, 19.65], [1.171, 9.094, 23.427], [9.92, 10.386, 23.804], [8.168, 3.844, 23.432], [5.662, 0.516, 13.838], [1.17, 7.624, 22.037], [1.168, 5.1, 21.845], [2.918, 5.137, 23.798], [10.171, 3.946, 19.364], [2.984, 1.13, 20.216], [2.92, 1.261, 22.328], [3.047, 6.507, 14.967], [8.172, 9.093, 23.431], [6.416, 2.694, 23.859], [6.419, 1.257, 22.334], [1.169, 3.844, 23.426], [8.167, 2.373, 22.045], [2.629, 3.794, 19.691], [2.92, 6.51, 22.328], [7.859, 9.184, 16.638], [4.678, 10.35, 21.846], [5.168, 8.534, 18.816], [2.92, 7.947, 23.854], [4.675, 5.101, 21.847], [4.67, 3.844, 23.429], [4.935, 5.775, 18.004], [9.898, 6.356, 20.263], [9.831, 7.503, 18.524], [8.17, 7.623, 22.042], [9.819, 1.103, 20.216], [0.349, 5.868, 14.915], [8.169, 5.097, 21.848], [2.94, 2.253, 18.355], [8.394, 4.76, 19.752], [4.437, 4.866, 19.744], [4.672, 7.625, 22.04], [9.917, 1.258, 22.331], [4.221, 0.663, 17.796], [4.788, 3.233, 18.559], [10.16, 9.167, 19.506], [6.432, 5.929, 20.179], [8.169, 10.348, 21.849], [4.56, 0.525, 15.66], [6.419, 5.134, 23.806], [8.046, 3.89, 16.005], [5.932, 2.038, 16.043], [1.257, 1.105, 18.155], [1.168, 10.35, 21.844], [1.198, 10.442, 19.72], [9.923, 7.946, 23.854], [4.502, 10.216, 19.589], [4.673, 9.094, 23.429], [1.167, 2.373, 22.037], [1.196, 5.212, 19.71], [6.405, 0.595, 20.103], [8.312, 0.372, 17.667], [8.35, 6.038, 18.14], [6.421, 6.508, 22.332], [4.67, 2.375, 22.039], [9.919, 6.509, 22.33], [6.42, 10.384, 23.807], [2.921, 10.387, 23.797], [7.46, 3.457, 18.7], [2.918, 2.696, 23.852], [4.543, 9.079, 15.675], [6.413, 7.089, 18.453], [3.0, 6.252, 20.187], [9.92, 2.696, 23.856], [9.522, 8.162, 16.587], [1.019, 6.513, 18.174], [9.692, 2.469, 17.477], [7.532, 6.401, 13.967], [6.389, 5.569, 10.882], [3.131, 7.653, 17.33], [5.605, 4.764, 15.495], [1.128, 0.655, 12.199], [2.677, 9.212, 19.295], [5.655, 3.79, 12.638], [10.279, 0.295, 14.313], [5.337, 6.744, 14.618], [8.804, 5.94, 15.585], [8.337, 7.422, 11.988], [5.0, 9.901, 11.624], [2.1, 3.415, 16.993], [6.732, 7.488, 16.474], [6.85, 3.073, 14.203], [7.853, 8.559, 18.789]]}, "structure_after_r2SCAN": {"cell_angstrom": [10.5, 10.5, 29.0], "elements": "Si Si Si O O O O O Si O O O O O O O O O Si O Si O O O Si O O O O O Si O Si O O Si Si O Si Si Si O O O Si O O O Si O O Si O Si Si O O O O O O O O Si O O O Si Si O Si Si Hf O O Hf Hf O Hf O O O O O O Hf O Hf O Hf Hf O O Hf Hf O O O O Hf O O Hf O O O O Hf Hf Hf O Hf O O O O O Hf O O O O O Hf O Hf Hf O Hf O O O Hf O Hf O O O O O Hf O O O O Sr O O Sr O O O O Sr Dy Dy Sr Dy O O Dy O", "tags": "101000110010010110110100101010110101100011110110011011010001100101011000122122212221121222221212122211121121112211112121112121221111222221211121111111111111111111", "positions_angstrom": [[5.166, 6.525, 10.884], [5.356, 6.507, 5.76], [5.499, 1.723, 9.147], [4.18, 5.397, 5.599], [1.628, 4.806, 5.528], [1.114, 8.47, 7.694], [5.258, 3.009, 10.173], [3.678, 0.936, 11.826], [8.049, 5.33, 5.972], [6.78, 2.412, 8.425], [0.519, 2.057, 15.308], [6.089, 2.103, 5.908], [2.906, 4.525, 7.824], [10.196, 4.59, 11.689], [0.042, 10.028, 5.896], [7.836, 3.364, 11.161], [4.036, 5.531, 10.286], [6.75, 5.894, 5.167], [2.92, 5.572, 9.095], [7.149, 9.401, 12.198], [1.043, 8.726, 6.102], [5.365, 7.824, 9.804], [2.514, 9.02, 5.543], [9.442, 9.755, 8.228], [0.352, 1.678, 9.398], [4.476, 9.098, 7.446], [5.04, 7.293, 12.28], [7.927, 3.803, 6.48], [2.41, 3.795, 14.477], [8.487, 1.21, 6.677], [9.206, 3.961, 10.548], [3.05, 1.29, 15.342], [0.017, 8.71, 8.852], [7.962, 9.5, 14.733], [3.513, 2.834, 5.886], [2.016, 2.597, 15.475], [0.154, 10.133, 11.304], [0.571, 7.324, 5.442], [4.574, 1.642, 6.26], [4.758, 7.742, 8.28], [6.237, 3.882, 11.152], [9.909, 0.739, 10.358], [5.745, 0.376, 9.939], [8.249, 1.186, 13.47], [0.358, 5.767, 5.881], [10.152, 3.102, 9.589], [0.842, 9.171, 10.161], [5.62, 6.753, 7.343], [9.351, 6.058, 8.406], [1.602, 5.285, 10.028], [8.754, 5.146, 9.559], [4.083, 9.208, 5.866], [1.884, 1.526, 9.876], [2.001, 5.386, 14.354], [9.804, 0.37, 7.1], [9.666, 7.402, 9.264], [4.896, 7.964, 5.141], [0.142, 5.61, 7.502], [4.504, 1.344, 7.864], [9.899, 9.224, 12.349], [1.971, 3.171, 11.771], [0.369, 1.413, 7.804], [4.37, 0.25, 5.442], [2.306, 1.604, 11.467], [9.456, 5.36, 5.145], [1.907, 5.635, 12.697], [3.315, 7.041, 8.447], [1.361, 4.657, 11.552], [7.331, -0.138, 13.473], [8.207, 6.273, 7.292], [3.06, 4.377, 6.2], [7.349, 2.369, 6.889], [6.309, 3.463, 17.016], [10.083, 4.701, 23.75], [6.586, 7.508, 23.805], [8.44, 10.061, 19.592], [1.336, 8.659, 23.374], [10.085, 9.951, 23.751], [8.333, 3.409, 23.379], [5.764, 0.341, 13.746], [1.335, 7.189, 21.984], [1.333, 4.665, 21.792], [3.083, 4.702, 23.745], [10.325, 3.584, 19.294], [3.146, 0.762, 20.151], [3.085, 0.826, 22.275], [3.212, 6.289, 14.952], [8.336, 8.658, 23.378], [6.581, 2.259, 23.806], [6.584, 0.822, 22.281], [1.334, 3.409, 23.373], [8.332, 1.938, 21.992], [2.793, 3.41, 19.65], [3.085, 6.075, 22.275], [7.956, 8.86, 16.576], [4.843, 9.915, 21.793], [5.336, 8.183, 18.754], [3.085, 7.512, 23.801], [4.84, 4.666, 21.794], [4.835, 3.409, 23.376], [5.109, 5.407, 17.961], [10.063, 5.988, 20.196], [9.999, 7.143, 18.44], [8.335, 7.188, 21.989], [9.986, 0.712, 20.169], [0.516, 5.634, 14.95], [8.334, 4.662, 21.795], [3.089, 1.904, 18.283], [8.558, 4.411, 19.688], [4.598, 4.486, 19.695], [4.837, 7.19, 21.987], [10.082, 0.823, 22.278], [4.403, 0.328, 17.742], [4.944, 2.882, 18.486], [10.334, 8.802, 19.419], [6.601, 5.56, 20.126], [8.334, 9.913, 21.796], [4.73, 0.276, 15.618], [6.584, 4.699, 23.752], [8.182, 3.618, 15.912], [6.07, 1.795, 15.963], [1.411, 0.755, 18.082], [1.333, 9.914, 21.791], [1.358, 10.087, 19.655], [10.088, 7.511, 23.802], [4.669, 9.866, 19.525], [4.838, 8.659, 23.376], [1.332, 1.938, 21.984], [1.356, 4.832, 19.645], [6.57, 0.218, 20.064], [8.45, 0.028, 17.615], [8.512, 5.695, 18.071], [6.586, 6.073, 22.279], [4.835, 1.94, 21.986], [10.084, 6.074, 22.277], [6.585, 9.949, 23.754], [3.086, 9.952, 23.744], [7.622, 3.14, 18.609], [3.082, 2.261, 23.799], [4.83, 8.828, 15.609], [6.58, 6.734, 18.406], [3.162, 5.862, 20.135], [10.085, 2.261, 23.803], [9.628, 7.856, 16.522], [1.189, 6.164, 18.123], [9.801, 2.152, 17.406], [7.692, 6.177, 13.884], [6.447, 5.52, 10.805], [3.312, 7.294, 17.298], [5.777, 4.524, 15.432], [1.177, 0.582, 12.198], [2.84, 8.866, 19.217], [5.72, 3.825, 12.646], [10.376, 0.075, 14.319], [5.504, 6.506, 14.528], [8.931, 5.667, 15.518], [8.426, 7.296, 11.923], [5.086, 9.807, 11.602], [2.224, 3.164, 17.003], [6.887, 7.128, 16.426], [6.94, 2.901, 14.128], [8.006, 8.208, 18.735]]}, "notes_on_the_results": {"known_limit": "Where our DFT code holds a lanthanide's 4f shell in the core, it uses pslibrary's PAW files with an added f projector. That projector was set by agreement with VASP, so a repeat in VASP isn't wholly independent. "}, "run_times": ["melt and quench of 2 cells with the learned potential PET-MAD, 64 runs (162 atoms): 2,756 to 5,917 s each on 4 vCPUs (AMD EPYC, Intel Xeon).", "r²SCAN relaxation in our DFT code, 128 runs (162 atoms): 117 to 657 s each on 16 vCPUs (AMD EPYC, Intel Xeon).", "HSE06 single point in our DFT code, 3 runs (162 atoms): 577 to 1,061 s each on 16 vCPUs (AMD EPYC, Intel Xeon)."]}